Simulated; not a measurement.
{"formula": "Hg3AsS4Cl", "space_group": "P6_3mc", "property": "the gap's shift by zero-point motion and by warming, and its slope", "method": {"name": "the gap with temperature, starting from the crystal as relaxed in r²SCAN", "program": "VASP 6.6.1; our DFT code; the learned potential PET-OMAD", "settings": {"functional": "r2SCAN"}, "run_in": "r²SCAN", "in_general": "Second-order perturbation theory (Allen, Heine and Cardona, non-adiabatic) shifts the ground state's band edges by PBEsol's or r²SCAN's harmonic phonons, corrected for long polar waves. Thermal expansion comes from a learned potential, which relaxes the crystal itself, and its effect from the ground state's method. Anharmonicity, spin–orbit coupling and excitons are omitted. PBE's zero-point shifts mostly lie within 25% of measured ones (Miglio and others, 2020), and slopes are usually too gentle. A run that names no functional takes r²SCAN where the tool allows that for the crystal, and otherwise PBEsol. In our tests on 15 crystals, r²SCAN's zero-point shifts were 40% over measured ones at the median. PBEsol's shifts are ABINIT's or Quantum ESPRESSO 7.5's, with our own pseudopotentials. r²SCAN's are VASP's, from displaced supercells. Our scripts join the sums and work out α, the expansion, supercells' force constants and, outside ABINIT, the longest waves."}, "values": {"zero-point_shift_of_the_gap_with_r²SCAN's_phonons_in_meV": null, "shift_of_the_gap_at_300_K_from_the_static_crystal's_with_r²SCAN's_phonons_in_meV": null, "change_of_the_gap_with_temperature_near_300_K_with_r²SCAN's_phonons_in_meV/K": null, "change_of_the_gap_with_temperature_near_300_K_at_a_fixed_lattice_with_r²SCAN's_phonons_in_meV/K": -0.723, "zero-point_shift_of_the_gap_at_a_fixed_lattice_with_r²SCAN's_phonons_in_meV": -144, "shift_of_the_gap_at_300_K_at_a_fixed_lattice_with_r²SCAN's_phonons_in_meV": -304, "band_gap_at_300_K_with_r²SCAN's_phonons_in_eV": null, "Fröhlich_coupling_α_of_the_more_strongly_coupled_carrier_with_r²SCAN's_phonons": 4.3}, "structure": {"cell": {"a": 7.511, "c": 9.263}, "sites": [["Hg", "6c", 0.4967, 0.5033, 0], ["As", "2a", 0, 0, 0.0166], ["S", "2b", "1/3", "2/3", 0.1349], ["S", "6c", 0.1487, 0.8513, 0.3853], ["Cl", "2b", "1/3", "2/3", 0.7115]], "relaxed_in": "r²SCAN", "starting_structure": "a measured one from the Crystallography Open Database"}, "notes_on_the_results": {"notes": ["The gap with temperature, by the non-adiabatic theory of Allen, Heine and Cardona in VASP, with r²SCAN's electrons and harmonic phonons in the ground state's own cell. Between the ground state's band edges this calculation has a gap of 1.75 eV.", "At a fixed lattice, zero-point motion moves the valence edge (at K) by +88 meV and the conduction edge (at a point near k = (0, 0, 0.2)) by −57, and so the gap by −144. At 300 K these are +187, −117 and −304 meV.", "For comparison, the long-range field of polar phonons alone would bind a hole by 77 meV (α = 4.3, with ⟨√m⟩² = 2.7 electron masses), and an electron by 30 meV (α = 1.7, with ⟨√m⟩² = 0.38 electron masses). That is Fröhlich's αħω, with ε∞ = 6.6, ε₀ = 16.3 and a mean polar phonon of 18 meV. The Born charges and ε∞ are by perturbation theory in our DFT code, with r²SCAN.", "The phonons' mean energy is 20 meV. The atoms' root mean square displacements along one axis at 0 and 300 K are, in pm: S 5.5 and 13.3; Cl 7.0 and 16.3; As 4.7 and 12.5; Hg 4.8 and 18.3.", "The thermal expansion is left out, since in the learned potential PET-OMAD, which relaxes the structure in place of DFT, some modes change so steeply with strain that the approximation fails by 300 K, as it does near a soft mode or in a very anharmonic crystal. Taken at face value it gives a mean linear coefficient of 43.6 × 10⁻⁶/K. Any expansion would have been doubtful here, as the learned potential that gives it has no dispersion, which layers, chains and molecules need.", "Without the expansion there are no totals. At a fixed lattice, the gap changes by −0.723 meV/K near 300 K.", "The phonons were calculated in one supercell, of 108 atoms and with one wave vector for its electrons, and interpolated to a mesh of 12×12×8, with a correction for longer polar waves. Halving that mesh moves the shifts at 0 and 300 K by 27 and 4 meV, and the slope by 0.15 meV/K, so they are rough. The sum's broadening, of 20 meV, makes the polar phonons' part of the slope a tenth or two too steep. The interpolation has the atoms' dipoles but not their quadrupoles, which overstates the piezoelectric coupling to sound, and can steepen the gap's fall by a few hundredths of a meV/K. The conduction edge's shift was taken 0.03 Å⁻¹ from it, at the nearest point that the sums' meshes hold, which makes it less sure. Hg moves so far that anharmonicity, which is left out, probably matters at 300 K. Spin–orbit coupling is left out, which with Hg can change an edge and its shift."]}, "run_times": {"this_calculation": ["Our DFT code, r²SCAN single point (18 atoms, 48 k-points): 15 s on 4 vCPUs (AMD EPYC).", "Our DFT code, r²SCAN DFPT permittivity and Born charges with their ground state (18 atoms, 48 k-points, further k-points of its own for the field's response): 52 s on 16 vCPUs (AMD EPYC).", "The learned potential PET-OMAD, relaxation, and quasi-harmonic phonons in supercells (18-atom unit cell): 2.3 min on 4 vCPUs (AMD EPYC).", "Our DFT code, r²SCAN single point with band energies (18 atoms, 3×3×3 k-mesh, bands at 1 k-point): 8 s on 4 vCPUs (AMD EPYC)."]}}